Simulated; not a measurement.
{"formula": "MgCoMnF6", "space_group": "P-31c", "property": "band gap and magnetic moments under pressure", "method": {"name": "r²SCAN+U (U = 2.3 eV on Co and 1.7 eV on Mn), from cells of slightly less and more volume with the shape and atoms relaxed, at 0 K", "program": "dft", "known_error": "In our tests of r²SCAN on nine mostly stiff crystals without moments, the gap's dE/d ln V was on average 1.0 eV from the measured one and its dE/dP 7 meV per GPa, though a soft crystal's error per GPa can be many times that, and those tests say nothing of a magnet's slopes."}, "notes": ["The remaining notes are on the crystal's structure and ground state.", "In our tests on five chlorides and bromides, the gap in r²SCAN with a U was up to 1.5 eV too narrow. We have tested no fluoride, whose gap may be several eV too narrow.", "r²SCAN+U can choose the wrong magnetic order, or give one to a crystal that really has none."], "values": {"gap_slope_with_pressure_meV_per_GPa": -46.8, "gap_slope_with_log_volume_eV": 4.36, "least_direct_gap_slope_with_log_volume_eV": 4.34, "log_moment_slope_with_log_volume": 0.05, "hydrostatic_bulk_modulus_GPa": 93.1}, "structure": {"cell": {"a": 5.193, "c": 9.076}, "sites": [["Mg", "2c", "1/3", "2/3", 0.25], ["Co", "2d", "2/3", "1/3", 0.25], ["Mn", "2b", 0, 0, 0], ["F", "12i", 0.0088, 0.3459, 0.1331]], "relaxed_in": "r²SCAN+U (U = 2.3 eV on Co and 1.7 eV on Mn)", "starting_structure": "a calculated one from the Alexandria database"}, "ground_state": {"method": "r²SCAN+U", "program": "dft", "energy_above_hull_meV_per_atom": 19, "band_gap_eV": 3.63, "magnetic_order": "ferrimagnetic"}, "notes_on_the_results": {"notes": ["With 2% less and more volume (steps of 0.02 in ln V), and the shape and atoms relaxed, in the same magnetic order, the pressure changes by +1.94 and −1.79 GPa, which is a bulk modulus of 93.1 GPa. Each 1% of volume changes a by 0.20% and c by 0.59%.", "The r²SCAN+U gap changes by −89 meV when squeezed and by +85 meV when stretched, so dE/d ln V is 4.36 eV and dE/dP is −46.8 meV per GPa.", "The least direct gap changes by −89 meV when squeezed and by +84 meV when stretched, so its dE/d ln V is 4.34 eV and its dE/dP is −46.6 meV per GPa.", "The integral of the spin density's size, which is 0.87 μB per atom, changes by −0.10% when squeezed and by +0.10% when stretched, so d ln m/d ln V is 0.05. The net moment doesn't change."]}, "run_times": {"this_property": ["r²SCAN+U relaxation in a fixed cell, 5 runs (18 atoms, 196 k-points, spin-polarised): from 11 s (1 step) to 22 s (4 steps) on 16 vCPUs, summing to 85 s.", "r²SCAN+U single point with band energies, 3 runs (18 atoms, 196 k-points, bands at 26 k-points, spin-polarised): 10 s each on 16 vCPUs, summing to 30 s.", "Together these used 31 vCPU-minutes."]}}